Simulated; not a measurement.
{"formula": "Sc4MgPd2Zn", "space_group": "R-3m", "property": "electric field gradients and quadrupole couplings", "method": {"name": "r²SCAN", "program": "our DFT code", "known_error": "In our tests on 74 crystals, 83 quadrupole couplings of various elements lay typically 10% from the measured ones, and within 25% four times in five, though small ones can be far off."}, "notes": ["The gradients are for atoms at rest. Vzz is the tensor's principal value of largest size. A coupling is the size of eQVzz/h, for the isotope's tabulated quadrupole moment Q (Stone, IAEA, INDC(NDS)-0833, 2021). A site's number counts its element's sites in the structure's order.", "The gradient at Pd is what is left of large parts that cancel. In our repeats of gradients over 0.3 × 10²¹ V/m² that passed our other checks, our DFT code's and VASP's sizes differed by over a quarter at 3 of 36 sites of Pd and 12 of 55 of Pt."], "caution": "Some of these results are doubtful; see the notes after them.", "values": {"sites": {"Sc1": {"Vzz_1e21_V_per_m2": -0.01}, "Sc2": {"Vzz_1e21_V_per_m2": -0.2, "asymmetry": 0.0, "Vzz_axis": "along c (along its bonds to Pd and Zn)", "isotope": "45Sc", "quadrupole_coupling_size_MHz": 1.06, "highest_NQR_line_MHz": 0.227}, "Mg": {"Vzz_1e21_V_per_m2": -0.63, "asymmetry": 0.0, "isotope": "25Mg", "quadrupole_coupling_size_MHz": 3.02, "highest_NQR_line_MHz": 0.905}, "Pd": {"Vzz_1e21_V_per_m2": -0.58, "asymmetry": 0.0, "isotope": "105Pd", "quadrupole_coupling_size_MHz": 9.33, "highest_NQR_line_MHz": 2.8}, "Zn": {"Vzz_1e21_V_per_m2": 1.8, "asymmetry": 0.0, "isotope": "67Zn", "quadrupole_coupling_size_MHz": 5.31, "highest_NQR_line_MHz": 1.59}}}, "structure": {"cell": {"a": 4.746, "c": 23.393}, "sites": [["Sc", "6c", 0, 0, 0.1298], ["Sc", "6c", 0, 0, 0.3803], ["Mg", "3a", 0, 0, 0], ["Pd", "6c", 0, 0, 0.2557], ["Zn", "3b", 0, 0, 0.5]], "relaxed_in": "r²SCAN", "starting_structure": "a calculated one from the Alexandria database"}, "ground_state": {"method": "r²SCAN", "program": "our DFT code", "energy_above_hull_meV_per_atom": 45, "magnetic_order": "none"}, "notes_on_the_results": {"notes": ["At Mg, Pd and Zn, a coarser mesh of k-points may change the gradient by up to a quarter, or by 0.04 × 10²¹ V/m² where it is small.", "At Sc1 the asymmetry comes out as 0.00, with Vzz along c (along its bonds to Mg and Pd), and 45Sc's coupling and highest NQR line as 0.054 and 0.012 MHz. Only Vzz is given as a value, and it shows only that the gradient is near zero, since in a metal so small a one may be mostly the k-mesh's noise."]}, "run_times": {"this_property": ["Our DFT code, r²SCAN single point with electric field gradients, 2 runs (8 atoms): 10 s (1,323 k-points) and 16 s (2,916 k-points) on 16 vCPUs (AMD EPYC)."]}}